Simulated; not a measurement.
{"fragment": "AlCl", "formula": "AlCl", "face": "Rh(100)", "about": "Part of a network of reactions for the thermal atomic layer deposition of Rh on itself. The slab was cut from the crystal at rev-vdW-DF2's lattice (a = 3.811 Å), and is 7.6 Å thick, with its lowest 60% of atoms held. In rev-vdW-DF2 its surface energy is 14% above that of the lowest face that was tried, (111). In rev-vdW-DF2's tests of this slab with Cl, CO and an adatom, a finer k-mesh than the energies' moved an energy of adsorption by up to 0.01 eV (0.6%), a wider cell (where the site was the same) by 0.007 eV (0.4%), and more held layers by 0.02 eV (1.1%), where the percentages are of those energies' mean size.", "method": "Plane-wave PAW DFT. rev-vdW-DF2 made the structures and vibrations, from starts that learned potentials proposed, and r²SCAN+rVV10, optB88-vdW and RPBE are single points on those structures. optB88-vdW is close kin to rev-vdW-DF2, so their agreement shows little, and RPBE has no dispersion, so it binds large fragments too weakly. A star marks what is adsorbed. Each fragment is alone in its cell on a clean face, where a film that grows is crowded and rough. Energies are electronic, with no zero-point energy unless they say so. The slab is Rh80, with its lowest 48 atoms held, in a cell of 1.16 nm² by 25 Å, with a dipole correction. Its k-mesh is 2×2 shifted for structures and 3×3 for energies, which are extrapolated from a Gaussian smearing of 0.2 eV. Each energy had a search for lower electronic states. rev-vdW-DF2's also tested for a magnet, and the other methods have spin only where it found one. Free molecules and solids were relaxed in rev-vdW-DF2 too, in cells and meshes of their own, and each method has one cutoff for them and the slab. Atoms count as bonded within 1.22 times the sum of their covalent radii plus 0.1 Å, and hollows of different stacking aren't told apart. Wavenumbers are with the slab held still, so by the reduced mass the stretch of a bond to one of its atoms is too low, by up to about half where that atom is much the lighter.", "search": "The learned potential PET-MAD relaxed 40 starts, which were made by docking it at random sites. It then tried 16 changes to the lowest. Another learned potential relaxed 48 more starts. DFT relaxed 2 of the proposed structures.", "known_errors": ["Against 9 binding energies of H, O and small molecules on Ru, Rh and Ir, derived from measurements, the mean absolute error was 0.33 eV (29% of the mean size) in rev-vdW-DF2, 0.49 (43%) in r²SCAN+rVV10, 0.33 (29%) in optB88-vdW and 0.29 (25%) in RPBE. In rev-vdW-DF2, all of them were too strong. RPBE's error is mostly that of NH₃ and two alkanes, which it binds too weakly or not at all. In rev-vdW-DF2, 7 differences between them of over 0.2 eV (0.61 on average) were 25% off, and 100% had the right sign. So rev-vdW-DF2 missed our pass mark (0.2 eV and 25%, with differences under 50% off and 85% right in sign). Trends between faces are barely tested. No measured case had a halogen, a precursor or a large ligand, or was on Mo or a compound.", "In all 26 whole reactions that were checked against tabulated enthalpies (of metal halides, carbonyls and RuO₄), all four methods put the way from the gaseous precursor to the film too far uphill, by a mean 1.6 to 1.9 eV a molecule (47% to 57% of the mean size). Their spread doesn't show this error, and how it's shared among the steps is unknown.", "A random 75 early fragments were searched again, about three times as hard and from another seed. In rev-vdW-DF2 that found a state over 0.1 eV lower (3% of a mean formation energy) in 6 of them, by at most 0.8 eV. The larger ones among them had had about 50 to 65 starts on PET-MAD, where later ones have 112."], "first_starts_that_became_something_else_on_PET-MAD": {"Al* + Cl*": 3}, "adsorption_energy_eV": {"reaction": "AlCl(g) → AlCl*", "rev-vdW-DF2": -3.78, "r²SCAN+rVV10": -4.38, "optB88-vdW": -3.72, "RPBE": -3.31, "range": "1.07 eV, 28% of their mean size (0.66 eV without RPBE)", "signs": "agree"}, "formation_energy_eV": {"reaction": "Al(solid) + HCl(g) → AlCl* + 0.5 H2(g)", "rev-vdW-DF2": -3.39, "r²SCAN+rVV10": -3.62, "optB88-vdW": -3.52, "RPBE": -2.97, "range": "0.65 eV, 19% of their mean size (0.23 eV without RPBE)", "signs": "agree"}, "desorption": {"about": "Whole, by detailed balance with an ideal gas, assuming that every collision sticks with no barrier, on 15 sites a nm². It may react sooner. The adsorbate's atoms vibrate harmonically on a rigid slab, with imaginary modes and those under 50 cm⁻¹ raised to that, which understates the entropy of what is loosely bound.", "°C": [200, 300, 400], "rev-vdW-DF2_zero_point_change_on_adsorbing_eV": 0.05, "free_energy_of_adsorption_at_10_Pa_eV": {"rev-vdW-DF2": [-2.6, -2.36, -2.13], "r²SCAN+rVV10": [-3.2, -2.96, -2.73], "optB88-vdW": [-2.54, -2.3, -2.07], "RPBE": [-2.12, -1.89, -1.65]}, "log10_rate_constant_per_s": {"rev-vdW-DF2": [-23.6, -16.8, -12.0], "r²SCAN+rVV10": [-30.1, -22.1, -16.5], "optB88-vdW": [-23.0, -16.3, -11.6], "RPBE": [-18.6, -12.6, -8.5], "range": [11.5, 9.5, 8.0], "range_without_RPBE": [7.1, 5.8, 4.9]}}, "in_rev-vdW-DF2": {"bonded": "Al to 4 Rh", "bonds_to_the_slab_Å": {"Al1–Rh(s)": [2.54, 2.54, 2.54, 2.54]}, "own_bonds_Å": {"Al1–Cl2": 2.11}, "bader_charge_e": 1.12, "bader_charges_e": {"Al1": 1.91, "Cl2": -0.79}, "work_function_eV": {"clean": 5.37, "with_it": 5.79}, "d_band_centre_of_the_bonded_atoms_when_clean_eV": -1.69, "largest_move_of_a_slab_atom_Å": 0.02, "wavenumbers_cm-1": "47 48 178 179 179 543", "structure_Å": "Al1 0.00 0.00 1.69; Cl2 0.00 0.01 3.79; Rh(s) -1.35 -1.35 0.02; Rh(s) -1.35 1.35 0.02; Rh(s) 1.35 -1.35 0.02; Rh(s) 1.35 1.35 0.02"}, "run_times": ["a search for a fragment's poses with the learned potential PET-MAD (82 atoms): 132 s on 16 vCPUs (AMD EPYC).", "relaxations with a learned potential, and not DFT (82 atoms): 12 s on one shared H100.", "rev-vdW-DF2 relaxation of a slab, 3 runs (80 to 82 atoms): 67 to 362 s each on 16 vCPUs (Intel Xeon).", "rev-vdW-DF2 single point on a slab, with a search for lower electronic states, 3 runs (80 to 82 atoms): 36 to 509 s each on 16 vCPUs (AMD EPYC).", "r²SCAN+rVV10 single point on a slab, with a search for lower electronic states, 2 runs (80 to 82 atoms): 157 to 216 s each on 16 vCPUs (AMD EPYC, Intel Xeon).", "optB88-vdW single point on a slab, with a search for lower electronic states, 2 runs (80 to 82 atoms): 129 to 136 s each on 16 vCPUs (Intel Xeon).", "RPBE single point on a slab, with a search for lower electronic states, 2 runs (80 to 82 atoms): 44 to 153 s each on 16 vCPUs (AMD EPYC, Intel Xeon).", "rev-vdW-DF2 force constants of an adsorbate by finite differences in the DFT code (82 atoms): 334 s on 16 vCPUs (Intel Xeon)."]}